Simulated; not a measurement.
{"reaction": "[MoF₃(OH)(H₂O)₂] + HF ⇌ [MoF₄(H₂O)₂] + H₂O", "what": "Exchange of hydroxide, oxide or water for HF, to give Mo(IV) with 4 × fluoride, at a net charge of 0", "ligand": {"name": "fluoride", "as_a_neutral_molecule": "HF", "SMILES_without_its_movable_protons,_and_with_its_donors_numbered": "[F-:1]"}, "about": "An equilibrium in water at 25 °C and infinite dilution, of the sort that decides what wet etches, cleans and polishes dissolve and keep in solution. A complex here has one central atom, and is given in its lowest form found, with whatever number of bound waters that has. Ions and ligands are crossed to fill series, so many of these species would really precipitate, polymerise or react further, or form too slowly to be seen, and none of that is considered.", "series": ["Exchange of hydroxide, oxide or water for HF, to give M(IV) with 4 × fluoride, at a net charge of 0", "Exchange of hydroxide, oxide or water for L, with a charge of 0, to give Mo(IV) with 4 × L, at a net charge of 0", "Exchange of hydroxide, oxide or water for HF, to give Mo(IV) with n × fluoride, at a net charge of 0", "Exchange of hydroxide, oxide or water for HF, to give Mo(IV) with 4 × fluoride, at a net charge of q"], "method": {"solvent": "There are two models of the water, both inside a continuum. The fuller one gives each solute 12 explicit outer waters, beyond any that are bound to its centre. The other has no outer waters. The continuum has no hydrogen bonds, and hydrates small or highly charged ions too weakly, so without outer waters a reaction that neutralises charge is often too favourable by many powers of ten.", "structures": "The learned potential OrbMol-v2, with a cheap continuum and corrections from DFT, searched the number of bound waters, the donors, the protons' places, the shape and the conformation. The lowest forms were then relaxed in B3LYP-D4 by PySCF, in C-PCM water with SMD's radii, with def2-SVP on H to F, def2-TZVP on heavier atoms (less the main groups' f functions), and diffuse functions on N, chalcogens and halogens. They were ranked by their free energy in ωB97M-V, the main method, less 8 kJ/mol for each bound water, which is our estimate of its gain from outer waters. The lowest was given outer waters, as were any close second and any likely form with one or two more bound waters, which may last only among outer ones. The lowest of those was then taken, by that method and the potential's vibrations, or by DFT's own where those were in doubt. It's used in every method. The model with no outer waters uses the form from which that cluster was begun, which needn't be its own lowest. Except under its clusters, a species is described below as it is with no outer waters.", "outer_waters": "The learned potential searched about 250 arrangements of the outer waters on that form, and B3LYP-D4 relaxed the whole of the likeliest cluster in which the solute keeps its protons and ligands. Its vibrations are from one-sided differences of DFT's forces, less the potential's estimate of their anharmonic error. A solute X has the chemical potential of X(H₂O)₁₂, less that of (H₂O)₁₂ at a twelfth of the liquid's concentration. One minimum so stands for the liquid's many arrangements. Bound waters may come off as it relaxes, which leaves more than 12 outer ones, and those further ones are subtracted at water's own chemical potential. The solute's conformation isn't searched again among the waters, so it may keep an inner hydrogen bond that they would really open. A free ligand, or an ion with only water's ligands, usually has the mean of two or three independent searches. Any CCSD(T) value with outer waters is ωB97M-V's, plus what CCSD(T) changes in the reaction without them, in which each proton is for this counted as H₃O⁺ less H₂O. There is none if a species has another form among the waters.", "free_energies": "All methods share the terms for nuclear motion: a rigid rotor with B3LYP-D4's unscaled harmonic vibrations, from differences of its forces, with Grimme's free-rotor entropy for modes under about 100 cm⁻¹. Small imaginary wavenumbers, which waters' nearly free turns often give, count as real. The terms include the spin's multiplicity and the symmetry number, which for a complex and its clusters is that of its donors on the nearest ideal polyhedron, halved if it's chiral and its ligand isn't. A linear complex has the whole molecule's, if that is larger. Other forms, conformers and orbital degeneracy aren't counted. Solutes are at 1 mol/L, and water is the pure liquid.", "stand_ins": "So it searched again, with a closed-shell element standing in for the centre, for the outer waters of [MoF₃(OH)(H₂O)₂], and for the outer waters of [MoF₄(H₂O)₂]. DFT relaxed both results with the real element, and the second was taken if it was clearly lower or a new form.", "energies": "Final energies are single points by PySCF, in the def2-TZVPD basis with density fitting, in SMD's continuum of water at 25 °C, with SMD18's radii for Br and I and at least 2 Å for each metal. Elements past Kr have def2's scalar-relativistic core potentials, and there is no other relativity, no spin–orbit coupling and no counterpoise correction. The second continuum is C-PCM, with 1.2 times the van der Waals radii (1.32 Å for H, and at least 2.4 Å for metals) and no surface tensions. The values in a vacuum are on the same structures. There most ions with two or more negative charges don't bind their last electrons, which only the basis holds in. Open shells are unrestricted. Several fillings of the centre's open shell were tried where its levels lie close.", "water": "With outer waters, a water molecule's chemical potential is the step from (H₂O)₁₂ to (H₂O)₁₃, by the means of about 16 searches of each. Without them, it's that of one molecule in the continuum, at 55.34 mol/L.", "properties": "Charges, spins and Wiberg's bond orders are of ωB97M-V's orbitals in SMD, in intrinsic atomic orbitals that are built on the free atoms' Hartree–Fock orbitals. The frontier levels are that calculation's too, where the lowest empty one is often a diffuse state, and the dipole is about the centre of mass.", "tests": "Of 464 species that were searched again with twice the starts, 13 came out over 14 kJ/mol lower with outer waters, which is 2.5 powers of ten in a constant, and 13 as much higher. The largest fall was 25 kJ/mol. Of 925 searches of outer waters on ions that had several, 1 ended over 25 kJ/mol above their middle one, or the lower of two. Such a stray is left out, but wouldn't be noticed in a complex with a ligand, which nearly always has only one. In 189 reactions with no outer waters, ωB97M-V/def2-QZVPPD was 2.9 kJ/mol from the main method on average (4.2% of their free energies' mean size). In 189 reactions with no outer waters, ωB97M-V by Psi4 was 0.9 kJ/mol from the main method on average (1.3% of their free energies' mean size).", "runs": "The runs below include those on rival forms, whose warnings needn't apply to the forms that are used."}, "doubts": ["Some of these results are doubtful; see the notes after them."], "results": [{"model": "with 12 outer waters", "equation": "[MoF₃(OH)(H₂O)₂] + HF ⇌ [MoF₄(H₂O)₂] + H₂O", "known_error": "We found too few measured constants of this sort to check it. As a rough guide, this is the check of our binding constants. Against 553 binding constants that were measured, or follow from measured constants, ωB97M-V's values with 12 outer waters were 2.5 powers of ten off on average (50% of their mean size), with a mean error of +1.8.", "scatter": "Independent searches of one solute's outer waters scatter by about 6 kJ/mol, which here is a standard deviation of about 1.5 in the value.", "log₁₀ K of exchange": {"ωB97M-V": 3.6, "PBE0-D3(BJ)": 2.8, "r²SCAN-D4": 2.1}, "agreement": "The 3 methods agree in sign, and span 1.5, or 42% of ωB97M-V's value. They share the structures and the model of the water, whose errors aren't in that spread."}, {"model": "with no outer waters", "equation": "[MoF₃(OH)(H₂O)₂] + HF ⇌ [MoF₄(H₂O)₂] + H₂O", "known_error": "We found too few measured constants of this sort to check it. As a rough guide, this is the check of our binding constants. Against 553 binding constants that were measured, or follow from measured constants, ωB97M-V's values with no outer waters were 9.3 powers of ten off on average (185% of their mean size), with a mean error of +9.3.", "log₁₀ K of exchange": {"ωB97M-V": 4.2, "PBE0-D3(BJ)": 3.7, "r²SCAN-D4": 4.3, "LC-ωPBE-D3(BJ)": 4.8}, "agreement": "The 4 methods agree in sign, and span 1.1, or 26% of ωB97M-V's value. They share the structures and the model of the water, whose errors aren't in that spread.", "in_another_continuum": {"ωB97M-V in C-PCM": 2.9}}], "free_energy's_parts_kJ_per_mol": {"ωB97M-V energy in a vacuum": -58.1, "ωB97M-V SMD solvation": 15.2, "B3LYP-D4 nuclear motion, with spin and symmetry": 18.9, "total with no outer waters": -24.0, "ωB97M-V change to the model with outer waters": 3.2, "total with 12 outer waters": -20.8}, "species": [{"species": "[MoF₃(OH)(H₂O)₂]", "spin": "triplet", "spins_tried": ["triplet", "singlet"], "ωB97M-V_⟨S²⟩": 2.007, "coordination_number": 6, "shape": "distorted octahedral", "opposite_each_other": ["F and F", "F and H₂O", "H₂O and OH"], "bonds_to_the_centre": [{"donor": "F", "B3LYP-D4_lengths_Å": [1.929, 1.93, 1.972], "ωB97M-V_bond_orders": [0.62, 0.62, 0.56]}, {"donor": "OH", "B3LYP-D4_lengths_Å": [1.886], "ωB97M-V_bond_orders": [0.96]}, {"donor": "H₂O", "B3LYP-D4_lengths_Å": [2.189, 2.274], "ωB97M-V_bond_orders": [0.3, 0.24]}], "ωB97M-V_charges_e": {"Mo": 1.83, "F, on average": -0.6, "H₂O, on average": 0.17, "OH": -0.36}, "ωB97M-V_spin_on_the_centre": 1.82, "most_positive_proton": {"on": "O", "ωB97M-V_charge_e": 0.446, "B3LYP-D4_bond_length_Å": 0.973}, "ωB97M-V_levels_eV": {"highest filled": -8.676, "lowest empty": -0.116}, "ωB97M-V_dipole_D": 14.25, "ωB97M-V_SMD_solvation_energy_kJ_per_mol": -164.5, "B3LYP-D4_zero_point_energy_kJ_per_mol": 179.8, "symmetry_number": 1, "searched": {"relaxations by the learned potential": 352, "constitutions ranked by DFT": 20, "forms that DFT began to relax": 18}, "other_forms": [{"form": "[MoF₃(OH)(H₂O)]", "spin": "triplet", "shape": "trigonal bipyramidal", "donors": {"F": 3, "OH": 1, "H₂O": 1}, "free_energy_above_it_with_no_outer_waters_kJ_per_mol": {"ωB97M-V": 25.4, "PBE0-D3(BJ)": 18.4, "r²SCAN-D4": 25.2, "LC-ωPBE-D3(BJ)": 21.6}}, {"form": "[MoF₃(OH)(H₂O)₂]", "spin": "singlet", "shape": "octahedral", "donors": {"F": 3, "H₂O": 2, "OH": 1}, "free_energy_above_it_with_no_outer_waters_kJ_per_mol": {"ωB97M-V": 73.2, "PBE0-D3(BJ)": 92.7, "r²SCAN-D4": 104.6, "LC-ωPBE-D3(BJ)": 91.4}}], "its_clusters_with_outer_waters": [{"hydrogen_bonds_given_to_the_outer_waters": 5, "hydrogen_bonds_taken_from_them": 4, "ωB97M-V_charge_on_them_e": 0.26, "B3LYP-D4_bonds_to_the_centre_Å": {"F": [1.957, 1.96, 2.011], "OH": [1.879], "H₂O": [2.133, 2.196]}, "ωB97M-V_chemical_potential_less_that_with_no_outer_waters_kJ_per_mol": -18.7}]}, {"species": "HF", "spin": "singlet", "most_positive_proton": {"on": "F", "ωB97M-V_charge_e": 0.511, "B3LYP-D4_bond_length_Å": 0.936}, "ωB97M-V_most_negative_donor's_charge_e": -0.51, "ωB97M-V_levels_eV": {"highest filled": -14.327, "lowest empty": 2.126}, "ωB97M-V_dipole_D": 2.17, "ωB97M-V_SMD_solvation_energy_kJ_per_mol": -17.9, "B3LYP-D4_zero_point_energy_kJ_per_mol": 23.4, "symmetry_number": 1, "searched": {"relaxations by the learned potential": 88, "constitutions ranked by DFT": 1, "forms that DFT began to relax": 1}, "its_clusters_with_outer_waters": [{"hydrogen_bonds_given_to_the_outer_waters": 1, "hydrogen_bonds_taken_from_them": 2, "ωB97M-V_charge_on_them_e": 0.17, "ωB97M-V_chemical_potential_less_that_with_no_outer_waters_kJ_per_mol": -12.1}, {"hydrogen_bonds_given_to_the_outer_waters": 1, "hydrogen_bonds_taken_from_them": 1, "ωB97M-V_charge_on_them_e": 0.16, "ωB97M-V_chemical_potential_less_that_with_no_outer_waters_kJ_per_mol": -9.1}, {"hydrogen_bonds_given_to_the_outer_waters": 1, "hydrogen_bonds_taken_from_them": 2, "ωB97M-V_charge_on_them_e": 0.17, "ωB97M-V_chemical_potential_less_that_with_no_outer_waters_kJ_per_mol": -8.6}]}, {"species": "[MoF₄(H₂O)₂]", "spin": "triplet", "spins_tried": ["triplet", "singlet"], "ωB97M-V_⟨S²⟩": 2.006, "coordination_number": 6, "shape": "octahedral", "opposite_each_other": ["F and F", "F and F", "H₂O and H₂O"], "bonds_to_the_centre": [{"donor": "F", "B3LYP-D4_lengths_Å": [1.926, 1.926, 1.928, 1.928], "ωB97M-V_bond_orders": [0.64, 0.64, 0.64, 0.63]}, {"donor": "H₂O", "B3LYP-D4_lengths_Å": [2.146, 2.147], "ωB97M-V_bond_orders": [0.35, 0.35]}], "ωB97M-V_charges_e": {"Mo": 1.9, "F, on average": -0.58, "H₂O, on average": 0.22}, "ωB97M-V_spin_on_the_centre": 1.8, "most_positive_proton": {"on": "O", "ωB97M-V_charge_e": 0.451, "B3LYP-D4_bond_length_Å": 0.974}, "ωB97M-V_levels_eV": {"highest filled": -9.219, "lowest empty": -0.665}, "ωB97M-V_dipole_D": 2.34, "ωB97M-V_SMD_solvation_energy_kJ_per_mol": -136.5, "B3LYP-D4_zero_point_energy_kJ_per_mol": 152.8, "symmetry_number": 8, "searched": {"relaxations by the learned potential": 352, "constitutions ranked by DFT": 14, "forms that DFT began to relax": 18}, "other_forms": [{"form": "[MoF₄(H₂O)₃]", "spin": "triplet", "shape": "capped octahedral", "donors": {"F": 4, "H₂O": 3}, "free_energy_above_it_with_no_outer_waters_kJ_per_mol": {"ωB97M-V": 19.7, "PBE0-D3(BJ)": 25.8, "r²SCAN-D4": 14.6, "LC-ωPBE-D3(BJ)": 30.9}}, {"form": "[MoF₄(H₂O)₂]", "spin": "singlet", "shape": "octahedral", "donors": {"F": 4, "H₂O": 2}, "free_energy_above_it_with_no_outer_waters_kJ_per_mol": {"ωB97M-V": 67.1, "PBE0-D3(BJ)": 85.0, "r²SCAN-D4": 96.0, "LC-ωPBE-D3(BJ)": 85.1}}], "B3LYP-D4_harmonic_wavenumbers_cm⁻¹": "144i 113 132 140 154 162 170 176 183 229 252 396 405 508 509 521 551 553 602 727 748 1597 1601 3705 3708 3776 3777", "B3LYP-D4_atoms_Å": "Mo 0.000 0.000 0.000; F -0.691 0.737 -1.643; F 1.798 0.230 -0.653; F -1.804 -0.212 0.646; F 0.684 -0.748 1.638; O -0.100 -1.994 -0.790; O 0.135 1.963 0.856; H 0.745 -2.456 -0.935; H -0.626 -2.125 -1.599; H -0.605 2.257 1.417; H 0.321 2.697 0.242", "forms_compared_with_outer_waters": {"about": "Each is from its own search, and as DFT left it. Their free energies are by ωB97M-V and the learned potential's vibrations, and are unsure by about 10 kJ/mol. ", "forms": [{"form": "[MoF₄(H₂O)₂]", "spin": "triplet", "shape": "octahedral", "donors": {"F": 4, "H₂O": 2}, "free_energy_kJ_per_mol": 0}, {"form": "[MoF₄(H₂O)₃]", "spin": "triplet", "shape": "capped octahedral", "donors": {"F": 4, "H₂O": 3}, "free_energy_kJ_per_mol": 6}]}, "its_clusters_with_outer_waters": [{"hydrogen_bonds_given_to_the_outer_waters": 4, "hydrogen_bonds_taken_from_them": 4, "ωB97M-V_charge_on_them_e": 0.26, "B3LYP-D4_bonds_to_the_centre_Å": {"F": [1.915, 1.938, 1.944, 1.961], "H₂O": [2.106, 2.107]}, "ωB97M-V_chemical_potential_less_that_with_no_outer_waters_kJ_per_mol": -34.5}], "the_first_cluster's_B3LYP-D4_atoms_Å": "Mo 0.000 0.000 0.000; F -0.586 1.011 -1.517; F 1.820 0.707 -0.178; F -1.748 -0.795 0.262; F 0.629 -1.005 1.541; O 0.549 -1.584 -1.276; O -0.576 1.605 1.237; H 1.124 -2.301 -0.873; H -0.190 -2.044 -1.791; H -0.467 1.536 2.234; H -0.331 2.542 0.953; O -1.843 -3.376 1.266; H -1.787 -2.477 0.884; H -2.337 -3.252 2.114; O 2.089 -3.397 -0.121; H 1.594 -3.780 0.650; H 2.360 -4.149 -0.669; O -0.304 1.423 3.865; H -1.026 1.878 4.325; H -0.415 0.467 4.083; O 0.610 -4.304 1.975; H -0.295 -3.974 1.723; H 0.541 -5.271 1.958; O -0.594 -1.309 3.958; H -0.268 -1.257 3.036; H -0.001 -1.990 4.359; O 1.089 -3.399 4.567; H 0.749 -4.060 5.188; H 0.939 -3.787 3.672; O -2.346 -4.772 -1.025; H -1.769 -5.551 -1.035; H -2.216 -4.365 -0.133; O -1.382 -2.755 -2.589; H -1.725 -3.528 -2.068; H -1.090 -3.122 -3.437; O 2.346 3.305 -0.906; H 2.294 2.359 -0.662; H 3.177 3.621 -0.519; O 3.864 -1.230 0.254; H 3.308 -2.032 0.166; H 3.238 -0.500 0.101; O 0.062 4.011 0.405; H 0.255 4.624 1.131; H 0.928 3.867 -0.056; O -2.951 -2.701 3.672; H -2.135 -2.175 3.867; H -2.973 -3.393 4.350"}], "notes_on_the_results": {"doubts": ["[MoF₄(H₂O)₂]: It has an imaginary wavenumber of 144i cm⁻¹, which was counted as real, so it may not be a minimum."]}, "run_times": ["a search by a learned potential (OrbMol-v2, with a cheap continuum), with single points and forces by B3LYP-D4 in C-PCM water in PySCF, 4 runs (14 to 15 atoms): 147 to 216 s each on 8 vCPUs (AMD EPYC, Intel Xeon).", "relaxation of the likeliest forms by B3LYP-D4 in C-PCM water, in PySCF, 5 runs (11 to 15 atoms): 186 to 518 s each on 8 vCPUs (AMD EPYC, Intel Xeon).", "a search by a learned potential (OrbMol-v2, with a cheap continuum), with single points by B3LYP-D4 in C-PCM water in PySCF, 2 runs (2 to 3 atoms): 18 to 21 s each on 8 vCPUs (AMD EPYC).", "relaxation of the likeliest forms by B3LYP-D4 in C-PCM water, in PySCF, 2 runs (2 to 3 atoms): 16 to 17 s each on 4 vCPUs (AMD EPYC).", "vibrations by B3LYP-D4 in C-PCM water, in PySCF, 5 runs (2 to 12 atoms): 5 to 389 s each on 4 vCPUs (AMD EPYC, Intel Xeon).", "def2-TZVPD single points in PySCF, in four functionals in SMD water, and in ωB97M-V also in C-PCM and a vacuum, 15 runs (2 to 14 atoms): 9 to 376 s each on 4 vCPUs (AMD EPYC).", "vibrations by B3LYP-D4 in C-PCM water, in PySCF, 4 runs (11 to 14 atoms): 101 to 230 s each on 16 vCPUs (AMD EPYC, Intel Xeon).", "a search of outer waters by a learned potential (OrbMol-v2, with a cheap continuum), 6 runs (38 to 50 atoms): 374 to 1,063 s each on 32 vCPUs (AMD EPYC, Intel Xeon).", "relaxation with outer waters by B3LYP-D4 in C-PCM water, in PySCF, 9 runs (38 to 50 atoms): 313 to 1,445 s each on 16 vCPUs (AMD EPYC, Intel Xeon).", "a search of outer waters by a learned potential (OrbMol-v2, with a cheap continuum), with a closed-shell stand-in for the centre, 3 runs (47 to 50 atoms): 1,054 to 1,341 s each on 32 vCPUs (AMD EPYC, Intel Xeon).", "vibrations with outer waters by B3LYP-D4 in C-PCM water, in PySCF, 7 runs (38 to 48 atoms): 856 to 2,581 s each on 32 vCPUs (AMD EPYC, Intel Xeon).", "def2-TZVPD single points in PySCF, in three functionals in SMD water, 3 runs (47 to 50 atoms): 1,180 to 1,649 s each on 16 vCPUs (AMD EPYC, Intel Xeon).", "def2-TZVPD single points in PySCF, in three functionals in SMD water, 3 runs (38 atoms): 551 to 857 s each on 8 vCPUs (AMD EPYC, Intel Xeon)."]}